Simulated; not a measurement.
{"formula": "Ca2MgIn9", "space_group": "P4/mmm", "property": "orbital make-up of the electronic states", "method": {"name": "r²SCAN, with Löwdin's projections of the states", "program": "our DFT code", "known_error": "In our tests on 61 crystals, our DFT code and VASP agreed within 0.05 eV on a centre and 1 point on a share nine times in ten, but another choice of orbitals often changes a share by 10 to 60% of itself, and typically moves a centre by 0.1 eV, or by 0.3 for an early metal's d and 0.7 for a metal's p."}, "notes": ["Our DFT code projects the states on free atoms' orbitals, made orthogonal by Löwdin's method, and our own script averages over energy, so counts and shares are approximate.", "A shell's centre is the mean energy of the middle 80% of its filled states, over all its element's atoms, and its marks are the means around their 10% and 90% points. Its count includes its share of the bonds, so a formally empty shell has one too.", "Energies are from the Fermi level, and states are counted down to −17 eV. A shell may have gaps between its marks, so its centre is a mean and needn't be a level. Weight in a distant band can pull a mark far out, and the centre too.", "Densities of states are of both spins, and are converged to about 5%, except beside narrow peaks and in dips. Those at the Fermi level are averaged over about 0.1 eV, so beside a steep edge they take in its tail.", "The rest of the states lies in shells that aren't named, such as most elements' outer s, or in no orbital, as between the atoms. Most metals' empty p shells aren't projected on, so their neighbours' counts and shares take in part of that weight.", "The empty d shell of Ca is projected on for the shares, and not for the counts.", "The d shell of Ca is wide enough to take in part of the neighbours' states, so its weight at the Fermi level can be too high.", "These states are calculated without spin–orbit coupling, which would split In 5p."], "values": {"filled_shells": {"In 5s": {"electrons_per_atom": 1.3, "centre_eV": -5.08, "lower_mark_eV": -8.3, "upper_mark_eV": -1.4}, "In 5p": {"electrons_per_atom": 2.1, "centre_eV": -3.02, "lower_mark_eV": -7.2, "upper_mark_eV": -0.6}}, "states_at_the_fermi_level_per_eV_per_atom": 0.43, "mean_states_per_eV_per_atom_in_ranges_from_the_fermi_level": {"−1.5 to 0 eV": 0.43, "−0.3 to 0 eV": 0.36, "0 to 0.3 eV": 0.47, "0 to 1.5 eV": 0.46}, "shares_at_the_fermi_level_percent": {"In 5p": 60, "In 5s": 19, "Ca 3d": 15, "the rest": 5}, "states_at_the_fermi_level_per_eV_per_atom_of_its_element": {"Ca 3d": 0.39, "In 5s": 0.11, "In 5p": 0.34}}, "structure": {"cell": {"a": 4.67, "c": 13.894}, "sites": [["Ca", "2g", 0, 0, 0.3278], ["Mg", "1a", 0, 0, 0], ["In", "1c", 0.5, 0.5, 0], ["In", "2e", 0, 0.5, 0.5], ["In", "2h", 0.5, 0.5, 0.3368], ["In", "4i", 0, 0.5, 0.1575]], "relaxed_in": "r²SCAN", "starting_structure": "a calculated one from the Alexandria database"}, "ground_state": {"method": "r²SCAN", "program": "our DFT code", "energy_above_hull_meV_per_atom": 25, "magnetic_order": "none"}, "notes_on_the_results": {"notes": ["Within 1.5 eV of the Fermi level the density of states, per eV and atom and averaged over about 0.1 eV, is highest (0.55) at +1.20 eV. Within 1.5 eV of the Fermi level it is lowest (0.34) at −0.25 eV."]}, "run_times": {"this_property": ["Our DFT code, r²SCAN single point with density of states, 2 runs (12 atoms, 192 k-points, 980-point k-mesh for the density of states): 21 to 26 s each on 16 vCPUs (AMD EPYC).", "Of these, the runs added for the analysis of the shells (methods run: r²SCAN) used 5.6 vCPU-minutes.", "Of these, the runs added for the analysis of the Fermi level (methods run: r²SCAN) used 6.9 vCPU-minutes.", "A calculation may also rest on runs that weren't added for it."]}}